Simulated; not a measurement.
{"material": "amorphous SiO₂/largely crystalline HfO₂ with an oxide layer of 75% Ac and 25% Ce", "family": "dipole layers between amorphous silica and largely crystalline hafnia", "design": {"dopant": "Ac", "codopant": "Ce", "share": 25}, "added_cations_1e14_per_cm2": {"Ac": 5.44, "Ce": 1.81}, "method": "Learned potentials made this structure. NEP89 quenched the two films, and PET-MAD relaxed them, and then, with every mass set to 25 u, melted the middle of the stack at 5000 K, held it at 3200 K for 4.5 ps, cooled it to 1400 K in 9 ps and then to 100 K, and relaxed it. r²SCAN at 500 eV (PAW, Γ point, dipole correction) then relaxed it for up to 12 steps, towards 0.12 eV/Å. Atoms tagged 0 stayed where the potentials put them, and those tagged 2 moved as one body. The undoped stacks' and crystalline oxides' values were calculated beforehand in the DFT code, with the same PAW files. A threshold shift is the vacuum step of a blank, which is the same stack with a layer of HfO₂, less this stack's.", "check_against_measurements": "This method missed its check: for six elements, differences between mean shifts were 0.32 V off, where 0.25 was allowed and predicting no change gives 0.44. That supports a large change's direction, and not its size. The other quantities are unchecked. No measured shift was compared for Ac. No measured shift was compared for Ce.", "limits": "There is no silicon channel, gate metal or fixed charge, and the layer was put at the interface by hand. The potentials have no explicit long-range electrostatics. PET-MAD's energies favour large dipoles more than r²SCAN's do, so it probably exaggerates differences between layers. The slab's free faces can set its gap. The melt's height is fixed by an assumed volume for each oxide, which the added thickness mostly repeats.", "note": "This is one small glass. Its step scatters from glass to glass by 0.6 to 1.2 V, depending on the layer, so only the mean of many is a prediction. A state's shares are as the DFT code divides it among the atoms, and another division would give other shares.", "zero_of_the_shifts": "The blank only adds HfO₂ to HfO₂, which should shift nothing, yet its vacuum step lies 0.26 ± 0.05 V from that of the stack with no layer, for an unknown cause. So the zero of these shifts is unsure by about that much, and those from the blank were mostly more negative than the measured ones.", "threshold_shift_of_all_cells_V": {"mean": -0.518, "standard_error": 0.067, "cells": 126, "mean_from_the_stack_with_no_layer": -0.249}, "r2SCAN": {"vacuum_step_hafnia_less_silica_eV": -0.973, "slab_gap_eV": 1.793, "highest_filled_state_shares": {"Si": 0.0, "O": 0.91, "Hf": 0.02, "Ce": 0.02, "Ac": 0.05}, "lowest_empty_state_shares": {"Si": 0.0, "O": 0.05, "Hf": 0.0, "Ce": 0.95, "Ac": 0.0}, "threshold_shift_V": -0.571, "largest_force_left_eV_per_angstrom": 0.074, "dopants": {"Ac": {"effective_coordination_number": 5.54, "oxygen_bond_angstrom": 2.535, "share_of_its_oxygens_on_Si": 0.27, "share_of_its_oxygens_on_Hf": 0.62}, "Ce": {"effective_coordination_number": 5.39, "oxygen_bond_angstrom": 2.26, "share_of_its_oxygens_on_Si": 0.08, "share_of_its_oxygens_on_Hf": 0.69}}, "Si_O_Si_bridges": 46, "oxygens_on_one_Si": 4, "O_O_bonds": 0}, "structure_from_the_learned_potentials": {"cell_angstrom": [10.5, 10.5, 30.0], "elements": "Si O Si Si Si O O O O Si O O Si O O O O O Si O O Si O O Si Si O Si O Si O O O O Si O O Si O Si O O O Si Si O Si Si Si O Si O O O Si O O O O O O O O Si O O O O O Si O O Hf O Hf O O O O O O Hf O O O Hf Hf O Hf O O Hf Hf Hf O O Hf O Hf O O Hf Hf Hf O Hf O O O Hf O O Hf Hf Hf O O O O O O Hf O O Hf O O O O O O O O O O Hf O O Hf Hf O O O O O Ce O O Ac O Ac O O O Ce Ac Ac Ac O O Ac O O O O", "tags": "000010011100010000011100110110011101101110000110110000111001101111001000221212122212212122222111211121122122221122122121122111222221111112111111111111111111111111111", "positions_angstrom": [[8.664, 9.329, 6.335], [10.185, 8.838, 6.274], [7.684, 6.596, 6.188], [7.259, 2.282, 8.614], [7.798, 8.755, 11.667], [2.057, 10.131, 6.256], [5.978, 1.662, 7.82], [2.568, 5.838, 11.455], [4.322, 7.66, 12.01], [2.818, 2.376, 9.191], [9.453, 3.037, 5.341], [3.985, 9.291, 7.731], [4.941, 5.082, 6.361], [10.274, 0.107, 9.701], [10.035, 4.465, 7.59], [1.264, 8.725, 8.319], [8.048, 9.364, 7.855], [1.68, 3.224, 8.387], [7.469, 8.053, 8.654], [8.004, 2.519, 14.896], [3.536, 7.372, 9.571], [2.547, 0.497, 11.622], [6.226, 5.941, 5.845], [8.746, 0.332, 5.724], [5.247, 4.414, 9.307], [3.883, 6.525, 10.916], [8.416, 2.32, 7.498], [9.15, 0.826, 10.638], [4.139, 3.257, 9.421], [5.539, 1.998, 6.274], [4.389, 0.881, 6.004], [10.499, 6.089, 12.211], [0.098, 8.218, 10.74], [7.945, 1.521, 9.846], [3.386, 0.126, 7.045], [2.567, 1.83, 10.711], [0.585, 4.829, 10.074], [2.026, 5.938, 6.208], [8.368, 10.237, 11.528], [4.831, 9.18, 11.792], [6.717, 3.706, 9.237], [6.88, 1.986, 5.351], [7.811, 8.13, 5.586], [4.512, 8.522, 9.032], [0.859, 4.606, 8.504], [9.792, 1.829, 11.76], [0.013, 1.363, 13.184], [1.22, 8.806, 6.698], [1.16, 5.06, 11.597], [5.059, 5.446, 10.566], [9.922, 4.499, 5.961], [8.8, 5.603, 5.566], [1.813, 5.718, 7.809], [5.887, 7.891, 8.513], [10.399, 7.718, 12.297], [1.238, 3.905, 12.651], [6.357, 9.106, 12.418], [4.932, 5.23, 7.964], [3.539, 5.602, 5.742], [2.095, 9.793, 10.637], [1.57, 0.884, 12.859], [0.9, 5.006, 5.445], [4.954, 9.533, 10.222], [0.803, 9.313, 9.776], [7.751, 8.033, 10.237], [9.768, 7.679, 16.561], [4.967, 3.49, 6.05], [1.839, 7.519, 5.955], [0.814, 8.283, 13.438], [8.409, 1.913, 5.927], [7.998, 6.759, 7.802], [3.024, 1.074, 8.289], [6.194, 5.301, 23.133], [7.305, 3.551, 22.843], [6.944, 1.97, 19.237], [10.026, 0.049, 22.645], [8.916, 8.679, 20.104], [7.636, 1.802, 24.657], [5.639, 3.628, 19.062], [4.827, 1.798, 24.609], [10.026, 3.544, 22.641], [3.529, 0.048, 24.232], [3.291, 2.204, 17.306], [2.057, 0.048, 22.84], [7.307, 0.053, 22.843], [10.15, 7.106, 20.454], [0.942, 1.798, 23.122], [0.834, 8.791, 21.003], [0.944, 8.798, 23.125], [2.385, 8.799, 24.655], [2.384, 1.801, 24.648], [8.781, 3.548, 24.23], [0.943, 5.297, 23.123], [7.096, 5.194, 18.981], [5.701, 1.765, 20.96], [8.604, 0.842, 19.397], [6.194, 8.802, 23.131], [8.835, 0.08, 16.387], [2.116, 8.903, 19.111], [6.103, 5.354, 21.005], [4.778, 0.051, 22.649], [5.022, 7.102, 20.549], [10.103, 3.55, 20.437], [8.781, 0.051, 24.232], [7.638, 5.3, 24.659], [1.873, 1.813, 18.608], [10.079, 1.799, 24.601], [4.828, 5.3, 24.608], [2.056, 7.048, 22.841], [6.191, 1.802, 23.132], [7.28, 2.526, 17.368], [2.824, 2.866, 20.055], [3.53, 7.048, 24.233], [3.527, 3.548, 24.232], [4.792, 10.399, 20.492], [10.024, 7.047, 22.641], [4.827, 8.798, 24.605], [6.04, 8.881, 21.034], [2.384, 5.298, 24.654], [3.231, 0.25, 19.195], [2.886, 0.186, 15.355], [8.783, 7.049, 24.233], [7.637, 8.805, 24.659], [0.431, 1.759, 20.951], [4.374, 3.856, 20.541], [0.482, 5.268, 21.0], [4.776, 7.049, 22.648], [10.079, 5.297, 24.598], [4.776, 3.549, 22.65], [2.056, 3.55, 22.837], [10.079, 8.794, 24.601], [4.312, 4.351, 15.602], [8.165, 3.557, 19.958], [0.918, 7.215, 18.9], [0.324, 3.266, 18.615], [9.979, 10.413, 20.489], [9.038, 5.98, 19.032], [7.306, 7.052, 22.848], [6.251, 3.658, 15.692], [10.475, 6.02, 17.298], [0.888, 1.486, 16.715], [3.613, 8.561, 20.388], [3.78, 5.661, 19.767], [5.936, 0.179, 18.828], [0.082, 2.473, 14.353], [9.445, 2.26, 16.694], [3.931, 10.422, 12.359], [9.737, 0.11, 13.804], [2.634, 2.72, 15.006], [1.742, 5.648, 16.574], [7.79, 8.974, 17.88], [8.764, 7.912, 12.643], [2.978, 8.563, 17.367], [6.911, 4.782, 14.264], [4.342, 0.162, 16.762], [9.132, 4.518, 13.885], [7.257, 0.334, 14.498], [3.946, 6.06, 17.157], [6.091, 9.49, 16.168], [0.719, 10.395, 18.875], [0.667, 9.478, 15.489], [6.179, 7.056, 18.91], [9.571, 4.57, 16.227], [6.53, 5.176, 17.112], [5.335, 1.747, 15.273]]}, "structure_after_r2SCAN": {"cell_angstrom": [10.5, 10.5, 30.0], "elements": "Si O Si Si Si O O O O Si O O Si O O O O O Si O O Si O O Si Si O Si O Si O O O O Si O O Si O Si O O O Si Si O Si Si Si O Si O O O Si O O O O O O O O Si O O O O O Si O O Hf O Hf O O O O O O Hf O O O Hf Hf O Hf O O Hf Hf Hf O O Hf O Hf O O Hf Hf Hf O Hf O O O Hf O O Hf Hf Hf O O O O O O Hf O O Hf O O O O O O O O O O Hf O O Hf Hf O O O O O Ce O O Ac O Ac O O O Ce Ac Ac Ac O O Ac O O O O", "tags": "000010011100010000011100110110011101101110000110110000111001101111001000221212122212212122222111211121122122221122122121122111222221111112111111111111111111111111111", "positions_angstrom": [[8.664, 9.329, 6.335], [10.185, 8.838, 6.274], [7.684, 6.596, 6.188], [7.259, 2.282, 8.614], [7.777, 8.701, 11.659], [2.057, 10.131, 6.256], [5.978, 1.662, 7.82], [2.537, 5.78, 11.392], [4.239, 7.642, 12.003], [2.811, 2.369, 9.202], [9.453, 3.037, 5.341], [3.985, 9.291, 7.731], [4.941, 5.082, 6.361], [10.239, 0.057, 9.698], [10.035, 4.465, 7.59], [1.264, 8.725, 8.319], [8.048, 9.364, 7.855], [1.68, 3.224, 8.387], [7.469, 8.053, 8.654], [7.953, 2.384, 14.867], [3.535, 7.363, 9.549], [2.52, 0.46, 11.62], [6.226, 5.941, 5.845], [8.746, 0.332, 5.724], [5.235, 4.414, 9.312], [3.844, 6.505, 10.899], [8.416, 2.32, 7.498], [9.12, 0.782, 10.639], [4.128, 3.258, 9.418], [5.539, 1.998, 6.274], [4.389, 0.881, 6.004], [10.476, 6.03, 12.211], [0.081, 8.156, 10.717], [7.937, 1.517, 9.84], [3.386, 0.126, 7.045], [2.569, 1.795, 10.705], [0.531, 4.832, 10.051], [2.026, 5.938, 6.208], [8.299, 10.196, 11.491], [4.799, 9.143, 11.792], [6.707, 3.706, 9.227], [6.88, 1.986, 5.351], [7.811, 8.13, 5.586], [4.512, 8.522, 9.032], [0.859, 4.606, 8.504], [9.765, 1.777, 11.752], [-0.027, 1.296, 13.185], [1.22, 8.806, 6.698], [1.124, 5.01, 11.58], [5.054, 5.45, 10.563], [9.922, 4.499, 5.961], [8.8, 5.603, 5.566], [1.813, 5.718, 7.809], [5.887, 7.891, 8.513], [10.381, 7.658, 12.282], [1.229, 3.817, 12.576], [6.326, 9.01, 12.4], [4.932, 5.23, 7.964], [3.539, 5.602, 5.742], [2.076, 9.763, 10.625], [1.53, 0.833, 12.838], [0.9, 5.006, 5.445], [4.947, 9.519, 10.226], [0.78, 9.275, 9.784], [7.754, 7.982, 10.226], [9.703, 7.504, 16.535], [4.967, 3.49, 6.05], [1.839, 7.519, 5.955], [0.816, 8.238, 13.391], [8.409, 1.913, 5.927], [7.998, 6.759, 7.802], [3.024, 1.074, 8.289], [6.008, 5.165, 23.109], [7.119, 3.415, 22.818], [6.819, 1.823, 19.193], [9.84, -0.087, 22.621], [8.802, 8.54, 20.082], [7.45, 1.666, 24.632], [5.518, 3.488, 19.02], [4.641, 1.662, 24.584], [9.84, 3.408, 22.617], [3.343, -0.088, 24.208], [3.242, 2.015, 17.323], [1.871, -0.088, 22.816], [7.121, -0.083, 22.819], [10.025, 6.964, 20.41], [0.756, 1.662, 23.098], [0.706, 8.654, 20.985], [0.758, 8.662, 23.1], [2.199, 8.663, 24.63], [2.198, 1.665, 24.624], [8.595, 3.412, 24.206], [0.757, 5.161, 23.099], [6.973, 5.05, 18.947], [5.558, 1.629, 20.936], [8.472, 0.719, 19.409], [6.008, 8.666, 23.107], [8.766, -0.058, 16.373], [1.979, 8.767, 19.095], [5.962, 5.213, 20.991], [4.592, -0.085, 22.625], [4.89, 6.955, 20.516], [9.977, 3.399, 20.399], [8.595, -0.085, 24.208], [7.452, 5.164, 24.635], [1.774, 1.662, 18.575], [9.893, 1.663, 24.577], [4.642, 5.164, 24.583], [1.87, 6.912, 22.817], [6.005, 1.666, 23.108], [7.194, 2.366, 17.346], [2.677, 2.764, 20.018], [3.344, 6.912, 24.209], [3.341, 3.412, 24.208], [4.666, 10.257, 20.46], [9.838, 6.911, 22.617], [4.641, 8.662, 24.58], [5.897, 8.735, 21.022], [2.198, 5.162, 24.629], [3.078, 0.114, 19.231], [2.837, 0.062, 15.292], [8.597, 6.913, 24.208], [7.451, 8.669, 24.634], [0.299, 1.62, 20.949], [4.25, 3.713, 20.494], [0.328, 5.121, 20.984], [4.59, 6.913, 22.624], [9.893, 5.161, 24.574], [4.59, 3.413, 22.625], [1.87, 3.414, 22.812], [9.893, 8.658, 24.576], [4.27, 4.229, 15.577], [8.045, 3.422, 19.922], [0.815, 7.06, 18.889], [0.19, 3.102, 18.585], [9.85, 10.276, 20.454], [8.91, 5.858, 19.0], [7.12, 6.916, 22.824], [6.182, 3.512, 15.658], [10.382, 5.844, 17.282], [0.831, 1.335, 16.682], [3.495, 8.407, 20.337], [3.66, 5.518, 19.738], [5.799, 0.034, 18.797], [0.043, 2.414, 14.338], [9.367, 2.124, 16.635], [3.909, 10.394, 12.343], [9.697, 0.036, 13.771], [2.584, 2.616, 15.002], [1.649, 5.436, 16.577], [7.692, 8.772, 17.836], [8.745, 7.859, 12.624], [2.823, 8.487, 17.333], [6.813, 4.605, 14.184], [4.264, 0.016, 16.734], [9.05, 4.398, 13.818], [7.185, 0.188, 14.486], [3.865, 5.978, 17.091], [5.985, 9.317, 16.14], [0.581, 10.257, 18.846], [0.615, 9.382, 15.525], [6.042, 6.905, 18.877], [9.451, 4.423, 16.215], [6.468, 5.023, 17.077], [5.271, 1.598, 15.288]]}, "run_times": ["melt and quench of 2 cells with the learned potential PET-MAD, 64 runs (165 atoms): 2,107 to 7,137 s each on 4 vCPUs (AMD EPYC, Intel Xeon).", "r²SCAN relaxation, 128 runs (165 atoms): 450 to 18,720 s each on 16 vCPUs (AMD EPYC, Intel Xeon).", "HSE06 single point, 4 runs (165 atoms): 809 to 3,202 s each on 16 vCPUs (AMD EPYC, Intel Xeon)."]}